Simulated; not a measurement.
{"formula": "WMoTeSeS2", "space_group": "P3m1", "property": "plasma frequency and Fermi velocity", "method": {"name": "r²SCAN+rVV10", "program": "The DFT code and BoltzTraP2 26.3.1", "known_error": "In our tests on 28 metals, its plasma frequencies missed the measured ones by 13% in the median and were mostly too high, most of all in the magnets Fe and FeSn, at 1.7 and 2.6 times the measured."}, "notes": ["BoltzTraP2 interpolated the bands from 305 irreducible k-points. The sums over the Fermi surface are at 300 K, without spin–orbit coupling. The plasma frequency is Drude's, unscreened. All electrons are taken to have one mean free path λ, which isn't calculated. Correlations that make electrons heavier are left out."], "caution": "Some of these results are doubtful; see the notes after them.", "values": {"plasma_frequency_eV": 0.48, "rms_fermi_velocity_1e5_m_per_s": 1.84, "resistivity_times_mean_free_path_1e-16_ohm_m2": 427, "lowest_plasma_frequency_eV": 0.0, "highest_plasma_frequency_eV": 0.59, "resistivity_times_mean_free_path_along_best_axis_1e-16_ohm_m2": 285, "resistivity_times_mean_free_path_along_worst_axis_1e-16_ohm_m2": null}, "structure": {"cell": {"a": 3.285, "c": 26.227}, "sites": [["W", "1a", 0, 0, 0], ["W", "1a", 0, 0, 0.4762], ["Mo", "1b", "1/3", "2/3", 0.2342], ["Mo", "1b", "1/3", "2/3", 0.7424], ["Te", "1a", 0, 0, 0.67], ["Te", "1a", 0, 0, 0.8149], ["Se", "1b", "1/3", "2/3", 0.4125], ["Se", "1b", "1/3", "2/3", 0.54], ["S", "1a", 0, 0, 0.1762], ["S", "1a", 0, 0, 0.2922], ["S", "1b", "1/3", "2/3", 0.0582], ["S", "1b", "1/3", "2/3", 0.9418]], "relaxed_in": "r²SCAN+rVV10", "starting_structure": "a calculated one from the Alexandria database"}, "ground_state": {"method": "r²SCAN+rVV10", "program": "dft", "energy_above_hull_meV_per_atom": 74, "magnetic_order": "none"}, "notes_on_the_results": {"notes": ["The plasma frequency is 0.59 eV in the ab plane and 0.00 along c, with a root mean square of 0.48. On their own k-mesh, these sums have 0.054 states per eV and atom at the Fermi level.", "The resistivity times λ is 285 × 10⁻¹⁶ Ω m² in the ab plane and over 100000 along c, with a harmonic mean of 427. A product of over 999 isn't given as a value, since it is only rough, and the k-mesh's noise can make it far too low.", "A plasma frequency under 0.2 eV may be mostly the k-mesh's noise.", "In this method it has few carriers, whose number rests on a slight overlap of the bands, so these figures are only rough.", "The remaining notes are on the crystal's structure and ground state.", "Another structure of this formula, one from the Materials Project in space group P3m1 too but with its atoms arranged differently, lies 15 meV per atom below the crystal.", "The ground state's bands, in r²SCAN+rVV10, touch or overlap only slightly, and that functional can close a real gap."]}, "run_times": {"this_property": ["r²SCAN+rVV10 single point with band energies, 5 runs (12 atoms, 225 k-points): from 11 s (bands at 48 k-points) to 44 s (bands at 305 k-points) on 16 vCPUs (AMD EPYC), summing to 2.6 min.", "BoltzTraP2, band interpolation and Boltzmann transport, 3 runs (12 atoms, 3 bands): from 2 s (96 irreducible k-points) to 4 s (305 irreducible k-points) on 4 vCPUs (AMD EPYC), summing to 9 s.", "Together these used 42 vCPU-minutes."]}}